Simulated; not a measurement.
{"formula": "FeCo10B3", "space_group": "Fm-3m", "property": "relaxed structure and formation energy", "method": {"name": "r²SCAN", "program": "dft", "known_error": "On magnetic metals in our tests, it missed measured formation enthalpies by 0.08 eV per atom and volumes by 2% on average. Its competing phases and elements may have used any of our builds. Put on one zero, their energies agreed within 0.13 meV per atom in nine of ten, but about one magnetic run in fifty ended in another state."}, "notes": ["A learned potential took the relaxation's first steps, and DFT finished it. No distortion of lower symmetry was looked for, except any that an order of spins or orbitals brings, so the crystal may be unstable against one.", "The hull is built from a list of measured and predicted phases of these elements, in the same method. Most of those were relaxed by a learned potential and then loosely by DFT, which in a few left the potential's cell as it was.", "In our tests the cohesive energies of 22 transition metals missed by 0.4 eV per atom on average, and a compound carries its elements' errors in proportion.", "The states at the Fermi level are averaged over about 0.1 eV.", "A label such as Co1 counts that element's sites, in the structure's order.", "Our list of phases has no other structure of this formula, so none was compared.", "r²SCAN puts the magnetic metals Cr, Fe and Co too low in energy beside many of their compounds, so one that has been made can seem unstable, most of all where that element is among its competing phases. In our tests, the formation energies of CoSb, Co₂P, Zr₂Co, HfCo₂, FeGe, FeSi and Cr₃Si lay about 0.1 to 0.2 eV per atom above measured ones, but those of Pt's alloys with Cr or Fe (CrPt₃, FePt, FePt₃ and Fe₃Pt) lay about as far below.", "r²SCAN can give a metal moments that are too large, or that the real one lacks, and can choose the wrong order."], "structure": {"cell": {"a": 10.345}, "sites": [["Fe", "8c", 0.25, 0.25, 0.25], ["Co", "32f", 0.3804, 0.3804, 0.3804], ["Co", "48h", 0, 0.1686, 0.1686], ["B", "24e", 0.2785, 0, 0]], "relaxed_in": "r²SCAN", "before_relaxation": {"source": "a calculated one from the Alexandria database", "space_group": "Fm-3m", "cell": {"a": 10.383}, "sites": [["Fe", "8c", 0.25, 0.25, 0.25], ["Co", "32f", 0.3807, 0.3807, 0.3807], ["Co", "48h", 0, 0.1684, 0.1684], ["B", "24e", 0.2762, 0, 0]]}}, "values": {"formation_energy_eV_per_atom": -0.083, "energy_above_hull_meV_per_atom": 71, "cohesive_energy_eV_per_atom": 5.12, "band_gap_eV": 0.0, "states_at_fermi_level_per_eV_per_atom": 0.95, "unenhanced_sommerfeld_coefficient_mJ_per_K2_per_mol_of_atoms": 2.23, "density_g_per_cm3": 8.13, "volume_Å3_per_atom": 9.88, "magnetic_order": "ferromagnetic", "kind_of_order_is_decided_in_this_method": true, "net_moment_μB_per_formula_unit": 17.42, "dimensions_of_bonding": 3, "is_polar": false, "nearest_neighbours_Å": {"Co–B": 2.04, "Fe–Co": 2.34}, "neighbours": {"Fe": "16 Co (4 at 2.34 and 12 at 2.85 Å)", "Co1": "3 B at 2.04 Å, 1 Fe at 2.34 Å and 9 Co (3 at 2.47 and 6 at 2.57 Å)", "Co2": "2 B at 2.08 Å (156° apart), 9 Co (1 at 2.38, 4 at 2.47 and 4 at 2.57 Å) and 2 Fe at 2.85 Å", "B": "8 Co (4 at 2.04 and 4 at 2.08 Å) [BCo₈ square antiprism]"}, "lowest_mixture_of_other_formulas": [{"formula": "CoB", "space_group": "Pnma", "share_of_atoms": 0.429, "formation_energy_eV_per_atom": -0.287, "structure_is_from": "the Materials Project"}, {"formula": "Co", "share_of_atoms": 0.405}, {"formula": "Fe3Co4", "space_group": "I4/mmm", "share_of_atoms": 0.167, "formation_energy_eV_per_atom": -0.189, "structure_is_from": "Alexandria"}], "energy_above_that_mixture_meV_per_atom": 71}, "notes_on_the_results": {"notes": ["The formation energy is relative to ferromagnetic bcc Fe, ferromagnetic fcc Co (lower in r²SCAN than its usual form) and α-rhombohedral B."]}, "run_times": {"relaxation_and_ground_state": ["The learned potential PET-OMat, first guess at the structure, which DFT may not use (28 atoms): 8 s on 4 vCPUs (AMD EPYC).", "r²SCAN single point, 8 runs (28 atoms): from 13 s (5×5×5 k-mesh, light settings) to 80 s (7×7×7 k-mesh, spin-polarised) on 4 vCPUs, summing to 4.5 min.", "r²SCAN single point (28 atoms, 7×7×7 k-mesh, spin-polarised): 20 s on 16 vCPUs (AMD EPYC).", "r²SCAN relaxation (28 atoms, 5×5×5 k-mesh, spin-polarised, 7 steps): 47 s on 4 vCPUs (AMD EPYC 9R45).", "r²SCAN relaxation (28 atoms, 5×5×5 k-mesh, spin-polarised, 5 steps): 13 s on 16 vCPUs (AMD EPYC).", "r²SCAN single point, with its SCF unconverged (28 atoms, 5×5×5 k-mesh, spin-polarised, light settings): 2.7 min on 4 vCPUs (AMD EPYC).", "r²SCAN single point, with its SCF unconverged, 2 runs (spin-polarised, light settings): 7.3 min (56 atoms, 64 k-points) and 8.9 min (28 atoms, 5×5×5 k-mesh) on 16 vCPUs (AMD EPYC).", "r²SCAN single point, 4 runs (28 atoms, 5×5×5 k-mesh, spin-polarised, light settings): 1.8 to 7.4 min each on 16 vCPUs (AMD EPYC), summing to 18 min.", "r²SCAN single point (28 atoms, 5×5×5 k-mesh, spin-polarised, light settings): 7.5 min on one H100 GPU.", "r²SCAN single point (28 atoms, 5×5×5 k-mesh, spin-polarised, light settings): 1.8 min on 4 vCPUs (AMD EPYC).", "r²SCAN single point (56 atoms, 64 k-points, spin-polarised, light settings): 11 min on 32 vCPUs (AMD EPYC).", "r²SCAN relaxation (28 atoms, 5×5×5 k-mesh, spin-polarised, 7 steps): 43 min on 16 vCPUs (AMD EPYC).", "r²SCAN single point with band energies (28 atoms, 7×7×7 k-mesh, bands at 47 k-points, spin-polarised): 4 s on one H100 GPU.", "Together these used 27 vCPU-hours and 7.6 min of an H100."]}}